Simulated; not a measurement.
{"formula": "SrMnGe", "space_group": "P4/nmm", "property": "refractive index and optical absorption", "method": {"name": "r²SCAN by independent particles, moved to HSE06's gap, without excitons, local fields, phonons or spin–orbit coupling", "program": "dft"}, "notes": ["HSE06 can hold up moments and open a false gap in a compound that is really a metal, as many with one d electron or a mixed valence are.", "The remaining notes are on the crystal's structure and ground state.", "r²SCAN can choose the wrong magnetic order, or give one to a crystal that really has none."], "caution": "Some of these results are doubtful; see the notes after them.", "structure": {"origin_choice": 2, "cell": {"a": 4.398, "c": 7.476}, "sites": [["Sr", "2c", 0.25, 0.25, 0.3294], ["Mn", "2a", 0.75, 0.25, 0], ["Ge", "2c", 0.25, 0.25, 0.7983]], "relaxed_in": "r²SCAN", "starting_structure": "a calculated one from the Materials Project"}, "values": {"refractive_index_at_589_nm": null, "onset_of_direct_absorption_at_1_per_μm_eV": null}, "ground_state": {"method": "r²SCAN", "program": "dft", "energy_above_hull_meV_per_atom": 0, "magnetic_order": "antiferromagnetic"}, "notes_on_the_results": {"notes": ["The unshifted direct gap is under 0.15 eV. The dipoles grow as one over that gap, and a shift doesn't shrink them, so the absorption near the edge can be far too high. So none of the figures in these notes is given as a value.", "Optical spectrum by independent particles, in the DFT code with r²SCAN, without excitons, local fields, phonons or spin–orbit coupling. Every transition is moved up by 0.17 eV, which makes the least direct gap 0.31 eV, as in HSE06. That is also its band gap, to within 0.02 eV.", "The transition across r²SCAN's least direct gap is weak: its Kane energy 2|p|²/m is 0.05 eV, as a mean over polarisations (0.07 across c and 0.00 along c). That is summed over the 2 transitions within about 0.03 eV of the lowest. The first one at that point whose mean Kane energy is 1 eV or more lies 0.31 eV higher.", "Averaged over polarisations, absorption reaches 1 per μm (10⁴ cm⁻¹) at 0.36 eV, which is 0.07 eV above the band gap of 0.29 eV, and 10 per μm at 1.24 eV. At 589 nm (2.10 eV) it is 40 per μm.", "Some polarisation reaches 1 per μm at 0.34 eV, and at 0.89 eV all of them do, a spread of 0.54 eV. By axis, it is first reached at 0.34 eV across c and 0.89 eV along c.", "Up to 7 eV, the mean ε₂ has a peak of 19 at 2.7 eV.", "With the ions held, the mean permittivity is 17.25 in the static limit, for a long-wave index of 4.15 and a birefringence of 0.462. At 589 nm the mean refractive index is 4.02 (4.11 across c and 3.84 along c), with a birefringence of 0.277. That photon's energy lies above the direct gap, so the index there is the real part of a complex one, and can change fast with the wavelength. The mean index doesn't rise from 656 nm to 486, where it is 4.28 and 3.72, so it has no Abbe number.", "Sunlight (AM1.5G) offers 69.0 mA/cm² above the band gap of 0.29 eV, of which a film 500 nm thick on a mirror, with no reflection at its front, absorbs 66.7. With only the radiative loss of a perfect absorber with that gap, the film's efficiency would be 4.6%.", "The shift exceeds the gap that it corrects, so the strength of the absorption near the edge is uncertain. In a magnet one shift for all transitions is crude, and those within an ion's own shell, which colour many such crystals, are missing.", "The remaining notes are on the crystal's structure and ground state.", "Calculated moments can open a gap as narrow as this crystal's in one that is really a metal, as r²SCAN's do in TaSe₂, though a real gap may also be wider."], "on_the_method": {"known_error": "Our tests don't cover a spectrum that fails its checks."}}, "run_times": {"this_property": ["HSE06 single point with band energies, 6 runs (12 atoms, 36 k-points, spin-polarised): from 40 s (bands at 5 k-points) to 58 s (bands at 6 k-points) on 16 vCPUs, summing to 4.5 min.", "HSE06 single point (12 atoms, 36 k-points, spin-polarised): 77 s on 16 vCPUs (AMD EPYC).", "r²SCAN single point with independent-particle optics, 2 runs (12 atoms, 144 k-points, spin-polarised): 38 s (1 k-point for the optics, 56 empty bands) and 15 min (94 empty bands) on 4 vCPUs (AMD EPYC).", "Together these used 2.6 vCPU-hours."]}}